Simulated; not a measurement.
{"formula": "TlHIF7", "space_group": "P-1", "property": "spin–orbit splittings at the band edges", "method": {"name": "r²SCAN with spin–orbit coupling", "program": "dft", "known_error": "In our tests on 11 semiconductors with no atom heavier than tellurium, r²SCAN's split-off energies were typically 5% under the measured ones (in Carrier and Wei, arXiv:cond-mat/0403409), while its gaps are usually too narrow, and its spin splittings have had only one test against measurement (Sakano et al., arXiv:1205.3005)."}, "notes": ["The bands, and so the gap, were made self-consistent with spin–orbit coupling, with no atom moved.", "The crystal has an inversion, which with time reversal keeps every level twofold, so no band's spins are split.", "Coordinates of k are in the reciprocal axes of the conventional cell.", "The remaining notes are on the crystal's structure and ground state.", "The gap of a halide in r²SCAN is typically 25 to 35% too narrow, by our tests.", "With spin–orbit coupling a gap in r²SCAN is usually too narrow, so it needn't be nearer the real one than the gap without."], "values": {"r²SCAN_gap_without_the_coupling_eV": 4.94, "r²SCAN_gap_with_the_coupling_eV": 4.65, "valence_top_at": "zone-boundary point k = (0, 0, 0.5)", "conduction_bottom_at": "near k = (−0.42, 0.5, 0.12)", "valence_spin_splitting_meV": 0, "valence_spin_splitting_coefficient_α_eV_Å": 0, "conduction_spin_splitting_meV": 0, "conduction_spin_splitting_coefficient_α_eV_Å": 0}, "structure": {"cell": {"a": 5.117, "b": 7.998, "c": 8.226, "alpha": 109.55, "beta": 104.88, "gamma": 92.29}, "sites": [["Tl", "2i", 0.1761, 0.3355, 0.2499], ["H", "2i", 0.1865, 0.7099, 0.5529], ["I", "2i", 0.3107, 0.1507, 0.745], ["F", "2i", 0.0525, 0.835, 0.5312], ["F", "2i", 0.117, 0.34, 0.8517], ["F", "2i", 0.2208, 0.0333, 0.8986], ["F", "2i", 0.2796, 0.6063, 0.5815], ["F", "2i", 0.3983, 0.9943, 0.2882], ["F", "2i", 0.4225, 0.7256, 0.0392], ["F", "2i", 0.4946, 0.3154, 0.672]], "relaxed_in": "r²SCAN", "starting_structure": "a guess, made by putting other elements into another crystal's structure, and relaxing or resizing it with learned potentials"}, "ground_state": {"method": "r²SCAN", "program": "dft", "energy_above_hull_meV_per_atom": 0, "magnetic_order": "none"}, "notes_on_the_results": {"notes": ["Without the coupling, neither edge is a threefold level that lies clear of the other bands, so no split-off energy is given."]}, "run_times": {"this_property": ["r²SCAN+SOC single point with band energies (20 atoms, 45 k-points, with a search for the band edges over many further k-points): 31 s on 16 vCPUs (Intel Xeon)."]}}